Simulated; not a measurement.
{"material": "RuZn₃ on CdZnTe₂(001)", "family": "metallic compounds on III–V and II–VI semiconductors", "design": {"semiconductor": "CdZnTe2", "face": "(001)", "contact": "RuZn3"}, "name": "RuZn₃ on CdZnTe₂(001)", "semiconductor": "CdZnTe2", "semiconductor_face": "(001)", "contact": "RuZn3", "contact_structure": "relaxed from COD 7007706", "contact_space_group": "I4/mmm", "spin": "none, so any magnetic order is left out", "terminating_element": null, "segregated_element": null, "method": "Periodic cells of alternating semiconductor and contact, each with two interfaces and its own orientation of the contact, which takes the strain. The learned potential PET-MAD chose each cell's endings and arrangement. Our DFT code then relaxed all but the semiconductor's middle in r²SCAN (PAW, 480 eV). A barrier joins r²SCAN's Fermi level to the bulk's HSE06 band edges through the electrostatic potential in that middle, with spin–orbit coupling in the valence edge. It and the interface energy are means of the cell's two interfaces. The interface energy is against the bulk semiconductor and the strained contact, whose strain energy is the learned potential's, at the chemical potentials given, which are in the middle of any range that is left free, and against the pure element for any added atoms. That with no reservoir has each cell at the potentials that favour it least, of those that the two crystals allow with the difference between the two mixed elements held as given. A relaxation has settled once its forces are under 0.12 eV/Å and the next step promises under 0.03 eV, or once they are under 0.35 eV/Å and two steps have gained under 0.03 eV.", "check_against_measurements": {"summary": "This method failed its comparison with measurements on such contacts. Against 47 published barriers of cleanly laid contacts on III–V crystals, nearly all pure metals and two on an antimony-covered face, it was 0.30 eV off (root mean square), and 0.19 eV too low on average. The difference between two contacts on one crystal was 0.22 eV off, which is worse than the 0.17 eV of predicting none, though the difference between two semiconductors under one metal did beat that. These compounds, the ordered alloys and interface energies are unchecked. So these values are this method's, and aren't known to be a real contact's.", "properties": {}}, "notes": ["every interface is clean and at 0 K; the search lets the outer 3 to 4 Å of each crystal mix, which for a reactive metal can take up most or all of the contact, as that may be only 11 Å thick", "the search is short and can miss the lowest arrangement, and the barriers have no image lowering or band bending", "the k-mesh is shifted to leave out the zone's centre, so states at a band's very edge aren't sampled; a negative barrier means that the Fermi level lies in the band, and its size is rough", "VASP supplied the band edges' small steps from the k-mesh to the true extrema, and the spin–orbit shift", "the two mixed elements' chemical potentials differ as the energies of formation of CdTe and ZnTe do, or as nearly as the contact allows", "CdZnTe₂ is an ordered crystal, which stands for the alloy with equal parts", "a parent compound's calculated gap is 0.2 to 0.4 eV too narrow, so this crystal's is probably narrower than the real alloy's", "the comparison with measurements above has no II–VI crystal; in a separate one, electron barriers on ZnS, ZnTe and CdTe were nearly 0.4 eV too low"], "caution": "Some of these results are doubtful; see the notes after them.", "electron_barrier_eV": 0.55, "hole_barrier_eV": 0.93, "hse06_band_gap_eV": 1.48, "interface_energy_J_per_m2": 0.84, "interface_energy_with_no_reservoir_J_per_m2": 0.88, "values_are": "means over the cells", "cells_without_a_result": 0, "barrier_standard_error_eV": 0.1, "barrier_standard_error_is": "from the 0.14 eV by which such a contact's cells usually scatter", "chemical_potentials_against_the_elements_eV": {"Cd": -0.11, "Zn": -0.11, "Te": -1.0, "Ru": -0.34}, "cells": [{"contact_face": "(001)", "contact_strains_percent": [6.7, 6.7], "area_angstrom2": 79.8, "formula": "Cd16Ru20Te36Zn86", "electron_barrier_eV": 0.57, "hole_barrier_eV": 0.91, "interface_energy_J_per_m2": 0.8, "k_mesh": [4, 4, 1], "largest_force_eV_per_angstrom": 0.062, "relaxation_settled": true, "thickest_mixed_layer_angstrom": 0.0, "contact_atoms": 90, "contact_atoms_over_3.6_angstrom_from_the_semiconductors": 72, "structure_from_the_learned_potential": {"lattice_angstrom": [[8.936, 0.0, 0.0], [0.0, 8.936, 0.0], [-0.876, -2.726, 43.791]], "species": ["Ru", "Ru", "Ru", "Ru", "Zn", "Zn", "Zn", "Zn", "Ru", "Zn", "Zn", "Zn", "Zn", "Zn", "Zn", "Zn", "Zn", "Zn", "Zn", "Zn", "Te", "Te", "Te", "Te", "Cd", "Cd", "Cd", "Cd", "Te", "Te", "Te", "Te", "Zn", "Zn", "Zn", "Zn", "Te", "Te", "Te", "Te", "Cd", "Cd", "Cd", "Cd", "Te", "Te", "Te", "Te", "Zn", "Zn", "Zn", "Zn", "Te", "Te", "Te", "Te", "Cd", "Cd", "Cd", "Cd", "Te", "Te", "Te", "Te", "Zn", "Zn", "Zn", "Zn", "Te", "Te", "Te", "Te", "Cd", "Cd", "Cd", "Cd", "Te", "Te", "Te", "Te", "Zn", "Zn", "Zn", "Zn", "Te", "Te", "Te", "Te", "Zn", "Zn", "Zn", "Zn", "Zn", "Zn", "Zn", "Zn", "Zn", "Zn", "Zn", "Ru", "Zn", "Zn", "Zn", "Zn", "Ru", "Ru", "Ru", "Ru", "Zn", "Zn", "Zn", "Zn", "Zn", "Zn", "Zn", "Zn", "Zn", "Zn", "Ru", "Ru", "Ru", "Ru", "Ru", "Zn", "Zn", "Zn", "Zn", "Zn", "Zn", "Zn", "Zn", "Zn", "Zn", "Zn", "Zn", "Zn", "Zn", "Zn", "Zn", "Zn", "Zn", "Zn", "Zn", "Ru", "Ru", "Ru", "Ru", "Ru", "Zn", "Zn", "Zn", "Zn", "Zn", "Zn", "Zn", "Zn", "Zn", "Zn"], "cartesian_positions_angstrom": [[0.891, 4.93, -16.721], [8.034, 8.458, -16.72], [2.722, 1.337, -16.69], [6.201, 3.119, -16.69], [5.333, 0.43, -16.654], [3.587, 4.027, -16.656], [1.822, 7.619, -16.658], [7.093, 5.772, -16.657], [4.462, 6.694, -16.616], [8.928, 2.229, -16.608], [8.927, 6.692, -15.078], [0.826, 0.458, -14.999], [8.095, 3.996, -14.998], [4.459, 2.228, -14.978], [7.17, 1.35, -14.979], [1.752, 3.104, -14.978], [2.647, 5.787, -14.978], [6.273, 7.605, -14.976], [3.558, 8.487, -14.838], [5.362, 4.9, -14.834], [2.944, 4.103, -12.76], [5.985, 0.354, -12.758], [7.056, 4.842, -12.697], [1.872, 8.558, -12.695], [6.661, 2.567, -11.016], [2.273, 1.895, -11.016], [6.74, 7.108, -11.0], [2.203, 6.29, -11.004], [8.934, 2.233, -9.355], [4.469, 6.702, -9.33], [8.938, 6.702, -9.275], [4.466, 2.235, -9.258], [0.008, 0.022, -7.826], [-0.006, 4.447, -7.827], [4.469, -0.017, -7.823], [4.469, 4.487, -7.822], [6.702, 8.936, -6.376], [6.702, 4.468, -6.376], [2.234, 0.0, -6.376], [2.234, 4.468, -6.376], [6.702, 6.702, -4.653], [6.702, 2.234, -4.653], [2.234, 6.702, -4.653], [2.234, 2.234, -4.653], [8.936, 6.702, -2.929], [0.0, 2.234, -2.929], [4.468, 6.702, -2.929], [4.468, 2.234, -2.929], [0.0, 0.0, -1.464], [0.0, 4.468, -1.464], [4.468, 0.0, -1.464], [4.468, 4.468, -1.464], [6.702, 8.936, 0.0], [6.702, 4.468, 0.0], [2.234, 0.0, 0.0], [2.234, 4.468, 0.0], [6.702, 6.702, 1.724], [6.702, 2.234, 1.724], [2.234, 6.702, 1.724], [2.234, 2.234, 1.724], [8.936, 6.702, 3.447], [0.0, 2.234, 3.447], [4.468, 6.702, 3.447], [4.468, 2.234, 3.447], [0.0, 0.0, 4.912], [0.0, 4.468, 4.912], [4.468, 0.0, 4.912], [4.468, 4.468, 4.912], [6.702, 8.936, 6.376], [6.702, 4.468, 6.376], [2.234, 0.0, 6.376], [2.234, 4.468, 6.376], [6.672, 6.699, 8.082], [6.742, 2.23, 8.092], [2.277, 6.705, 8.083], [2.211, 2.238, 8.094], [8.939, 6.683, 9.756], [4.477, 2.235, 9.791], [4.474, 6.697, 9.858], [8.942, 2.216, 9.885], [4.314, 0.045, 11.278], [0.165, 4.504, 11.275], [8.785, 8.855, 11.277], [4.641, 4.421, 11.294], [2.077, 8.5, 12.75], [6.532, 0.139, 12.747], [2.414, 4.282, 12.75], [6.886, 4.894, 12.773], [6.265, 7.527, 14.945], [2.69, 5.784, 14.968], [0.896, 0.424, 15.046], [1.81, 3.033, 15.049], [8.052, 3.955, 15.052], [7.149, 1.35, 15.052], [3.57, 8.472, 15.082], [5.375, 4.832, 15.092], [0.007, 6.655, 15.136], [4.475, 2.189, 15.225], [0.011, 2.19, 16.674], [4.48, 6.656, 16.712], [5.415, 0.346, 16.745], [3.537, 4.024, 16.752], [1.812, 7.547, 16.752], [7.137, 5.77, 16.755], [8.071, 8.418, 16.787], [0.878, 4.89, 16.793], [2.689, 1.308, 16.824], [6.264, 3.062, 16.826], [7.188, 1.286, 18.49], [3.594, 8.438, 18.489], [0.012, 6.654, 18.507], [5.362, 4.867, 18.489], [1.771, 3.083, 18.492], [4.477, 2.183, 18.498], [0.892, 0.412, 18.492], [6.267, 7.54, 18.497], [2.687, 5.769, 18.494], [8.062, 3.958, 18.493], [6.267, 3.075, 20.119], [2.69, 1.292, 20.12], [8.055, 8.438, 20.129], [4.478, 6.65, 20.109], [0.904, 4.865, 20.131], [5.374, 0.399, 20.311], [1.797, 7.552, 20.313], [7.156, 5.754, 20.312], [3.579, 3.973, 20.31], [0.008, 2.187, 20.329], [7.158, 1.293, 21.945], [3.586, 8.441, 21.941], [0.007, 6.652, 21.944], [5.373, 4.864, 21.942], [1.798, 3.079, 21.947], [4.477, 2.186, 21.94], [0.904, 0.398, 21.946], [6.264, 7.544, 21.941], [2.693, 5.762, 21.943], [8.048, 3.974, 21.951], [6.263, 3.074, 23.573], [2.686, 1.29, 23.568], [8.05, 8.439, 23.567], [4.482, 6.652, 23.57], [0.901, 4.87, 23.572], [5.375, 0.394, 23.759], [1.795, 7.542, 23.759], [7.156, 5.762, 23.77], [3.586, 3.972, 23.769], [0.01, 2.178, 23.77], [8.053, 3.969, 25.383], [4.469, 2.186, 25.386], [0.898, 0.384, 25.406], [6.273, 7.554, 25.409], [2.701, 5.752, 25.388], [5.362, 4.856, 25.393], [1.808, 3.084, 25.392], [7.155, 1.268, 25.406], [3.585, 8.437, 25.372], [0.014, 6.672, 25.407]]}, "structure_relaxed_in_r2scan": {"lattice_angstrom": [[8.936, 0.0, 0.0], [0.0, 8.936, 0.0], [-0.882, -2.725, 43.944]], "species": ["Ru", "Ru", "Ru", "Ru", "Zn", "Zn", "Zn", "Zn", "Ru", "Zn", "Zn", "Zn", "Zn", "Zn", "Zn", "Zn", "Zn", "Zn", "Zn", "Zn", "Te", "Te", "Te", "Te", "Cd", "Cd", "Cd", "Cd", "Te", "Te", "Te", "Te", "Zn", "Zn", "Zn", "Zn", "Te", "Te", "Te", "Te", "Cd", "Cd", "Cd", "Cd", "Te", "Te", "Te", "Te", "Zn", "Zn", "Zn", "Zn", "Te", "Te", "Te", "Te", "Cd", "Cd", "Cd", "Cd", "Te", "Te", "Te", "Te", "Zn", "Zn", "Zn", "Zn", "Te", "Te", "Te", "Te", "Cd", "Cd", "Cd", "Cd", "Te", "Te", "Te", "Te", "Zn", "Zn", "Zn", "Zn", "Te", "Te", "Te", "Te", "Zn", "Zn", "Zn", "Zn", "Zn", "Zn", "Zn", "Zn", "Zn", "Zn", "Zn", "Ru", "Zn", "Zn", "Zn", "Zn", "Ru", "Ru", "Ru", "Ru", "Zn", "Zn", "Zn", "Zn", "Zn", "Zn", "Zn", "Zn", "Zn", "Zn", "Ru", "Ru", "Ru", "Ru", "Ru", "Zn", "Zn", "Zn", "Zn", "Zn", "Zn", "Zn", "Zn", "Zn", "Zn", "Zn", "Zn", "Zn", "Zn", "Zn", "Zn", "Zn", "Zn", "Zn", "Zn", "Ru", "Ru", "Ru", "Ru", "Ru", "Zn", "Zn", "Zn", "Zn", "Zn", "Zn", "Zn", "Zn", "Zn", "Zn"], "cartesian_positions_angstrom": [[0.904, 4.934, -16.729], [8.024, 8.463, -16.728], [2.74, 1.325, -16.688], [6.183, 3.139, -16.686], [5.356, 0.444, -16.686], [3.567, 4.02, -16.686], [1.818, 7.641, -16.68], [7.105, 5.754, -16.68], [4.461, 6.696, -16.584], [8.931, 2.232, -16.633], [8.93, 6.698, -15.136], [0.808, 0.485, -15.0], [8.117, 3.979, -15.001], [4.462, 2.232, -15.024], [7.188, 1.37, -14.98], [1.737, 3.091, -14.979], [2.645, 5.773, -15.005], [6.278, 7.623, -15.008], [3.558, 8.497, -14.858], [5.366, 4.899, -14.854], [2.936, 4.101, -12.74], [5.994, 0.361, -12.74], [7.064, 4.832, -12.698], [1.866, 8.567, -12.698], [6.658, 2.568, -11.029], [2.276, 1.894, -11.028], [6.741, 7.106, -11.028], [2.198, 6.294, -11.027], [8.935, 2.233, -9.361], [4.469, 6.701, -9.345], [8.936, 6.701, -9.283], [4.467, 2.233, -9.256], [0.008, 0.02, -7.841], [-0.008, 4.446, -7.841], [4.469, -0.023, -7.836], [4.466, 4.49, -7.836], [6.702, 8.936, -6.376], [6.702, 4.468, -6.376], [2.234, 0.0, -6.376], [2.234, 4.468, -6.376], [6.702, 6.702, -4.653], [6.702, 2.234, -4.653], [2.234, 6.702, -4.653], [2.234, 2.234, -4.653], [8.936, 6.702, -2.929], [0.0, 2.234, -2.929], [4.468, 6.702, -2.929], [4.468, 2.234, -2.929], [0.0, 0.0, -1.464], [0.0, 4.468, -1.464], [4.468, 0.0, -1.464], [4.468, 4.468, -1.464], [6.702, 8.936, 0.0], [6.702, 4.468, 0.0], [2.234, 0.0, 0.0], [2.234, 4.468, 0.0], [6.702, 6.702, 1.724], [6.702, 2.234, 1.724], [2.234, 6.702, 1.724], [2.234, 2.234, 1.724], [8.936, 6.702, 3.447], [0.0, 2.234, 3.447], [4.468, 6.702, 3.447], [4.468, 2.234, 3.447], [0.0, 0.0, 4.912], [0.0, 4.468, 4.912], [4.468, 0.0, 4.912], [4.468, 4.468, 4.912], [6.702, 8.936, 6.376], [6.702, 4.468, 6.376], [2.234, 0.0, 6.376], [2.234, 4.468, 6.376], [6.654, 6.698, 8.084], [6.748, 2.23, 8.094], [2.286, 6.705, 8.084], [2.196, 2.237, 8.095], [8.938, 6.684, 9.721], [4.473, 2.224, 9.761], [4.471, 6.692, 9.854], [8.939, 2.217, 9.876], [4.308, 0.049, 11.269], [0.164, 4.513, 11.249], [8.778, 8.852, 11.249], [4.636, 4.4, 11.269], [2.067, 8.488, 12.707], [6.538, 0.123, 12.718], [2.405, 4.288, 12.715], [6.88, 4.868, 12.715], [6.28, 7.525, 14.931], [2.669, 5.795, 14.932], [0.889, 0.42, 15.011], [1.802, 3.011, 14.993], [8.059, 3.96, 15.014], [7.146, 1.373, 15.0], [3.557, 8.484, 15.07], [5.393, 4.83, 15.071], [0.005, 6.656, 15.153], [4.474, 2.188, 15.227], [0.008, 2.19, 16.649], [4.47, 6.654, 16.634], [5.425, 0.357, 16.718], [3.522, 4.019, 16.718], [1.805, 7.562, 16.736], [7.142, 5.756, 16.737], [8.056, 8.445, 16.728], [0.897, 4.87, 16.73], [2.666, 1.312, 16.775], [6.278, 3.073, 16.777], [7.175, 1.293, 18.484], [3.588, 8.444, 18.468], [0.01, 6.656, 18.483], [5.358, 4.872, 18.463], [1.772, 3.084, 18.485], [4.474, 2.187, 18.479], [0.886, 0.416, 18.485], [6.26, 7.543, 18.464], [2.686, 5.77, 18.466], [8.065, 3.963, 18.484], [6.256, 3.087, 20.107], [2.689, 1.3, 20.113], [8.043, 8.437, 20.114], [4.474, 6.651, 20.093], [0.91, 4.871, 20.117], [5.368, 0.403, 20.319], [1.793, 7.553, 20.322], [7.157, 5.754, 20.315], [3.58, 3.972, 20.322], [0.004, 2.19, 20.347], [7.155, 1.298, 21.985], [3.583, 8.443, 21.987], [-0.003, 6.651, 21.984], [5.377, 4.867, 21.988], [1.79, 3.08, 21.994], [4.478, 2.186, 21.988], [0.898, 0.389, 21.986], [6.26, 7.55, 21.982], [2.688, 5.766, 21.989], [8.045, 3.98, 21.996], [6.267, 3.075, 23.656], [2.681, 1.289, 23.644], [8.047, 8.439, 23.647], [4.484, 6.658, 23.652], [0.89, 4.874, 23.651], [5.382, 0.398, 23.865], [1.785, 7.539, 23.864], [7.145, 5.779, 23.877], [3.583, 3.98, 23.873], [0.004, 2.17, 23.87], [8.047, 3.973, 25.483], [4.465, 2.194, 25.498], [0.893, 0.382, 25.516], [6.27, 7.567, 25.526], [2.694, 5.75, 25.505], [5.356, 4.858, 25.508], [1.804, 3.088, 25.499], [7.153, 1.271, 25.522], [3.58, 8.443, 25.468], [0.009, 6.674, 25.519]]}}, {"contact_face": "(001)", "contact_strains_percent": [-5.7, -5.7], "area_angstrom2": 99.8, "formula": "Cd20Ru32Te45Zn123", "electron_barrier_eV": 0.52, "hole_barrier_eV": 0.95, "interface_energy_J_per_m2": 0.88, "k_mesh": [4, 4, 1], "largest_force_eV_per_angstrom": 0.077, "relaxation_settled": true, "thickest_mixed_layer_angstrom": 0.0, "contact_atoms": 135, "contact_atoms_over_3.6_angstrom_from_the_semiconductors": 112, "structure_from_the_learned_potential": {"lattice_angstrom": [[4.468, 8.936, 0.0], [-8.936, 4.468, 0.0], [-0.078, -0.033, 46.216]], "species": ["Ru", "Ru", "Ru", "Zn", "Ru", "Ru", "Ru", "Zn", "Zn", "Ru", "Zn", "Ru", "Zn", "Zn", "Zn", "Zn", "Zn", "Zn", "Zn", "Zn", "Zn", "Zn", "Zn", "Zn", "Zn", "Zn", "Zn", "Zn", "Te", "Te", "Te", "Te", "Te", "Cd", "Cd", "Cd", "Cd", "Cd", "Te", "Te", "Te", "Te", "Te", "Zn", "Zn", "Zn", "Zn", "Zn", "Te", "Te", "Te", "Te", "Te", "Cd", "Cd", "Cd", "Cd", "Cd", "Te", "Te", "Te", "Te", "Te", "Zn", "Zn", "Zn", "Zn", "Zn", "Te", "Te", "Te", "Te", "Te", "Cd", "Cd", "Cd", "Cd", "Cd", "Te", "Te", "Te", "Te", "Te", "Zn", "Zn", "Zn", "Zn", "Zn", "Te", "Te", "Te", "Te", "Te", "Cd", "Cd", "Cd", "Cd", "Cd", "Te", "Te", "Te", "Te", "Te", "Zn", "Zn", "Zn", "Zn", "Zn", "Te", "Te", "Te", "Te", "Te", "Zn", "Zn", "Zn", "Zn", "Zn", "Zn", "Zn", "Zn", "Zn", "Zn", "Zn", "Zn", "Zn", "Zn", "Zn", "Ru", "Zn", "Zn", "Ru", "Ru", "Ru", "Zn", "Zn", "Ru", "Ru", "Ru", "Ru", "Zn", "Zn", "Zn", "Zn", "Zn", "Zn", "Zn", "Zn", "Zn", "Zn", "Zn", "Zn", "Zn", "Zn", "Zn", "Zn", "Zn", "Zn", "Zn", "Zn", "Zn", "Zn", "Zn", "Zn", "Ru", "Ru", "Ru", "Ru", "Ru", "Ru", "Ru", "Ru", "Zn", "Zn", "Zn", "Zn", "Zn", "Zn", "Zn", "Zn", "Zn", "Zn", "Zn", "Zn", "Zn", "Zn", "Zn", "Zn", "Ru", "Ru", "Ru", "Ru", "Ru", "Ru", "Ru", "Ru", "Zn", "Zn", "Zn", "Zn", "Zn", "Zn", "Zn", "Zn", "Zn", "Zn", "Zn", "Zn", "Zn", "Zn", "Zn", "Zn", "Zn", "Zn", "Zn", "Zn", "Zn", "Zn", "Zn", "Zn"], "cartesian_positions_angstrom": [[-4.02, 9.12, -16.968], [-7.082, 5.058, -16.996], [-2.62, 2.817, -16.925], [1.598, 9.143, -16.926], [-0.797, 9.88, -16.901], [0.525, 3.585, -16.921], [3.661, 7.604, -16.898], [2.434, 5.349, -16.912], [-2.856, 11.425, -16.924], [-3.924, 5.853, -16.827], [-2.0, 7.608, -16.826], [0.436, 6.863, -16.809], [-0.582, 1.245, -16.833], [-5.928, 7.371, -16.816], [-5.03, 3.516, -16.781], [-1.462, 5.126, -16.772], [-2.383, 9.794, -15.037], [-7.666, 6.655, -15.016], [0.677, 10.671, -14.959], [-3.926, 7.557, -14.904], [2.112, 7.547, -14.939], [-1.1, 3.015, -14.95], [-5.546, 5.275, -14.934], [-4.909, 10.29, -14.928], [-3.938, 12.929, -14.936], [-3.156, 4.489, -14.874], [0.626, 5.192, -14.848], [-0.379, 8.177, -14.768], [1.858, 9.163, -12.824], [-6.455, 9.178, -12.892], [-6.835, 4.428, -12.739], [-1.704, 4.469, -12.676], [-2.282, 8.538, -12.71], [-6.74, 6.845, -11.16], [2.195, 6.879, -11.084], [-2.231, 10.956, -11.117], [-2.231, 2.327, -10.924], [-2.22, 6.501, -10.759], [-4.469, 11.184, -9.372], [-4.567, 6.692, -9.309], [-0.052, 11.167, -9.317], [0.05, 2.236, -9.306], [0.076, 6.706, -9.23], [-4.489, 4.458, -7.813], [-4.473, 8.964, -7.84], [0.018, -0.021, -7.833], [0.014, 4.448, -7.797], [0.002, 8.958, -7.798], [-6.702, 4.468, -6.376], [2.234, 4.468, -6.376], [2.234, 8.936, -6.376], [-2.234, 4.468, -6.376], [-2.234, 8.936, -6.376], [-2.234, 11.169, -4.653], [-6.702, 6.702, -4.653], [2.234, 6.702, -4.653], [-2.234, 2.234, -4.653], [-2.234, 6.702, -4.653], [0.0, 11.169, -2.929], [-4.468, 6.702, -2.929], [-4.468, 11.169, -2.929], [0.0, 2.234, -2.929], [0.0, 6.702, -2.929], [-4.468, 4.468, -1.464], [-4.468, 8.936, -1.464], [0.0, 0.0, -1.464], [0.0, 4.468, -1.464], [0.0, 8.936, -1.464], [-6.702, 4.468, 0.0], [2.234, 4.468, 0.0], [2.234, 8.936, 0.0], [-2.234, 4.468, 0.0], [-2.234, 8.936, 0.0], [-2.234, 11.169, 1.724], [-6.702, 6.702, 1.724], [2.234, 6.702, 1.724], [-2.234, 2.234, 1.724], [-2.234, 6.702, 1.724], [0.0, 11.169, 3.447], [-4.468, 6.702, 3.447], [-4.468, 11.169, 3.447], [0.0, 2.234, 3.447], [0.0, 6.702, 3.447], [-4.468, 4.468, 4.912], [-4.468, 8.936, 4.912], [0.0, 0.0, 4.912], [0.0, 4.468, 4.912], [0.0, 8.936, 4.912], [-6.702, 4.468, 6.376], [2.234, 4.468, 6.376], [2.234, 8.936, 6.376], [-2.234, 4.468, 6.376], [-2.234, 8.936, 6.376], [-2.255, 11.182, 8.082], [-6.739, 6.688, 8.076], [2.274, 6.703, 8.069], [-2.242, 2.238, 8.092], [-2.192, 6.698, 8.068], [-4.462, 6.671, 9.757], [0.042, 6.674, 9.79], [-4.497, 2.248, 9.831], [-0.01, 2.23, 9.863], [-4.471, 11.195, 9.871], [-4.439, 8.89, 11.193], [0.021, 8.913, 11.202], [-4.376, 4.487, 11.264], [0.124, 4.49, 11.308], [4.284, 8.943, 11.337], [-2.25, 8.57, 12.665], [-6.718, 4.654, 12.684], [-2.096, 4.376, 12.801], [-6.564, 8.96, 12.851], [2.022, 9.044, 12.893], [-1.825, 6.334, 14.721], [-7.44, 6.442, 14.761], [-1.298, 2.646, 14.848], [-4.039, 7.963, 14.861], [1.319, 7.359, 14.862], [0.454, 4.798, 14.851], [-2.544, 9.981, 14.852], [-6.158, 3.382, 14.887], [-5.288, 10.617, 14.935], [-4.88, 5.597, 14.905], [0.644, 10.643, 14.925], [-0.22, 0.772, 16.585], [-3.521, 11.872, 16.714], [-1.89, 8.295, 16.716], [-4.197, 3.874, 16.722], [-0.145, 6.43, 16.735], [-5.805, 7.428, 16.75], [-1.691, 4.444, 16.757], [0.517, 3.16, 16.752], [-1.177, 10.757, 16.781], [-3.453, 6.315, 16.811], [2.108, 5.238, 16.85], [0.633, 8.867, 16.821], [-4.2, 9.444, 16.892], [-6.532, 5.018, 16.868], [2.891, 7.643, 16.923], [-2.438, 2.023, 17.002], [-2.992, 4.078, 18.982], [2.438, 9.294, 18.946], [-7.42, 6.425, 18.845], [-1.633, 12.359, 18.897], [-0.653, 8.493, 19.01], [0.264, 4.791, 18.859], [-5.064, 10.813, 18.914], [-3.744, 7.849, 18.93], [-1.774, 6.276, 18.824], [-0.904, 2.608, 18.961], [-6.166, 8.588, 19.029], [-4.99, 5.673, 18.901], [0.339, 10.785, 18.888], [1.392, 7.01, 18.92], [-4.061, 13.113, 18.949], [-2.632, 10.09, 18.916], [-3.325, 5.983, 20.92], [-2.674, 2.245, 20.936], [0.91, 3.317, 20.936], [-6.894, 5.002, 20.938], [-0.993, 10.406, 20.975], [-0.252, 6.621, 20.928], [3.27, 7.732, 20.97], [-4.447, 9.37, 20.957], [-1.38, 4.394, 21.059], [-0.396, 1.156, 21.112], [-5.556, 7.122, 21.08], [-4.652, 3.872, 21.06], [0.997, 8.784, 21.082], [2.019, 5.561, 21.078], [-3.232, 11.574, 21.081], [-2.202, 8.214, 21.1], [-5.253, 5.477, 23.059], [0.412, 10.799, 23.073], [-0.98, 2.904, 23.061], [-4.043, 13.051, 23.099], [-2.626, 9.766, 23.064], [-1.79, 6.316, 23.021], [1.652, 7.181, 23.077], [-6.25, 8.575, 23.069], [-3.919, 7.614, 23.064], [-3.115, 4.192, 23.054], [0.345, 5.031, 23.048], [-7.583, 6.437, 23.062], [-1.729, 12.103, 23.059], [-0.492, 8.454, 23.091], [2.559, 9.508, 23.068], [-4.947, 10.724, 23.067], [-5.967, 6.982, 25.04], [-4.779, 3.822, 25.053], [-1.568, 4.649, 25.024], [-0.382, 1.445, 25.03], [-3.225, 11.227, 25.042], [-2.026, 7.99, 25.05], [1.167, 8.834, 25.078], [2.383, 5.675, 25.067], [-3.636, 6.05, 25.168], [-2.703, 2.395, 25.185], [0.762, 3.708, 25.196], [-7.099, 4.748, 25.185], [-0.915, 10.265, 25.194], [0.047, 6.585, 25.175], [3.487, 7.923, 25.179], [-4.346, 8.954, 25.19], [-5.55, 5.516, 27.215], [0.424, 10.787, 27.292], [-1.142, 3.202, 27.21], [-4.055, 13.011, 27.242], [-2.463, 9.526, 27.203], [-1.776, 6.285, 27.119], [1.954, 7.215, 27.245], [-6.232, 8.522, 27.12], [-3.966, 7.46, 27.285], [-3.374, 4.318, 27.247], [0.457, 5.192, 27.312], [-7.849, 6.533, 27.192], [-1.758, 12.007, 27.116], [-0.276, 8.32, 27.25], [2.661, 9.676, 27.098], [-4.736, 10.59, 27.185]]}, "structure_relaxed_in_r2scan": {"lattice_angstrom": [[4.468, 8.936, 0.0], [-8.936, 4.468, 0.0], [-0.05, -0.073, 46.297]], "species": ["Ru", "Ru", "Ru", "Zn", "Ru", "Ru", "Ru", "Zn", "Zn", "Ru", "Zn", "Ru", "Zn", "Zn", "Zn", "Zn", "Zn", "Zn", "Zn", "Zn", "Zn", "Zn", "Zn", "Zn", "Zn", "Zn", "Zn", "Zn", "Te", "Te", "Te", "Te", "Te", "Cd", "Cd", "Cd", "Cd", "Cd", "Te", "Te", "Te", "Te", "Te", "Zn", "Zn", "Zn", "Zn", "Zn", "Te", "Te", "Te", "Te", "Te", "Cd", "Cd", "Cd", "Cd", "Cd", "Te", "Te", "Te", "Te", "Te", "Zn", "Zn", "Zn", "Zn", "Zn", "Te", "Te", "Te", "Te", "Te", "Cd", "Cd", "Cd", "Cd", "Cd", "Te", "Te", "Te", "Te", "Te", "Zn", "Zn", "Zn", "Zn", "Zn", "Te", "Te", "Te", "Te", "Te", "Cd", "Cd", "Cd", "Cd", "Cd", "Te", "Te", "Te", "Te", "Te", "Zn", "Zn", "Zn", "Zn", "Zn", "Te", "Te", "Te", "Te", "Te", "Zn", "Zn", "Zn", "Zn", "Zn", "Zn", "Zn", "Zn", "Zn", "Zn", "Zn", "Zn", "Zn", "Zn", "Zn", "Ru", "Zn", "Zn", "Ru", "Ru", "Ru", "Zn", "Zn", "Ru", "Ru", "Ru", "Ru", "Zn", "Zn", "Zn", "Zn", "Zn", "Zn", "Zn", "Zn", "Zn", "Zn", "Zn", "Zn", "Zn", "Zn", "Zn", "Zn", "Zn", "Zn", "Zn", "Zn", "Zn", "Zn", "Zn", "Zn", "Ru", "Ru", "Ru", "Ru", "Ru", "Ru", "Ru", "Ru", "Zn", "Zn", "Zn", "Zn", "Zn", "Zn", "Zn", "Zn", "Zn", "Zn", "Zn", "Zn", "Zn", "Zn", "Zn", "Zn", "Ru", "Ru", "Ru", "Ru", "Ru", "Ru", "Ru", "Ru", "Zn", "Zn", "Zn", "Zn", "Zn", "Zn", "Zn", "Zn", "Zn", "Zn", "Zn", "Zn", "Zn", "Zn", "Zn", "Zn", "Zn", "Zn", "Zn", "Zn", "Zn", "Zn", "Zn", "Zn"], "cartesian_positions_angstrom": [[-4.047, 9.152, -17.01], [-7.094, 5.085, -16.998], [-2.627, 2.848, -16.948], [1.589, 9.166, -16.982], [-0.803, 9.929, -16.92], [0.516, 3.646, -16.975], [3.667, 7.644, -16.909], [2.422, 5.401, -16.978], [-2.862, 11.452, -16.948], [-3.928, 5.894, -16.842], [-2.013, 7.645, -16.876], [0.412, 6.882, -16.83], [-0.596, 1.281, -16.867], [-5.934, 7.406, -16.882], [-5.033, 3.55, -16.809], [-1.477, 5.168, -16.799], [-2.41, 9.789, -15.073], [-7.678, 6.713, -15.102], [0.691, 10.696, -14.99], [-3.959, 7.61, -14.945], [2.113, 7.566, -14.965], [-1.107, 3.062, -14.99], [-5.572, 5.3, -14.96], [-4.919, 10.315, -14.968], [-3.932, 12.983, -14.948], [-3.169, 4.527, -14.878], [0.659, 5.186, -14.876], [-0.365, 8.243, -14.816], [1.931, 9.171, -12.826], [-6.445, 9.159, -12.894], [-6.794, 4.318, -12.754], [-1.72, 4.498, -12.664], [-2.267, 8.574, -12.708], [-6.745, 6.769, -11.231], [2.169, 6.878, -11.121], [-2.213, 10.949, -11.073], [-2.241, 2.343, -10.957], [-2.228, 6.529, -10.772], [-4.489, 11.172, -9.373], [-4.584, 6.686, -9.326], [-0.024, 11.16, -9.29], [0.053, 2.225, -9.333], [0.07, 6.698, -9.226], [-4.489, 4.465, -7.834], [-4.48, 8.957, -7.869], [0.017, -0.025, -7.865], [0.013, 4.431, -7.827], [0.005, 8.947, -7.81], [-6.702, 4.468, -6.376], [2.234, 4.468, -6.376], [2.234, 8.936, -6.376], [-2.234, 4.468, -6.376], [-2.234, 8.936, -6.376], [-2.234, 11.169, -4.653], [-6.702, 6.702, -4.653], [2.234, 6.702, -4.653], [-2.234, 2.234, -4.653], [-2.234, 6.702, -4.653], [0.0, 11.169, -2.929], [-4.468, 6.702, -2.929], [-4.468, 11.169, -2.929], [0.0, 2.234, -2.929], [0.0, 6.702, -2.929], [-4.468, 4.468, -1.464], [-4.468, 8.936, -1.464], [0.0, 0.0, -1.464], [0.0, 4.468, -1.464], [0.0, 8.936, -1.464], [-6.702, 4.468, 0.0], [2.234, 4.468, 0.0], [2.234, 8.936, 0.0], [-2.234, 4.468, 0.0], [-2.234, 8.936, 0.0], [-2.234, 11.169, 1.724], [-6.702, 6.702, 1.724], [2.234, 6.702, 1.724], [-2.234, 2.234, 1.724], [-2.234, 6.702, 1.724], [0.0, 11.169, 3.447], [-4.468, 6.702, 3.447], [-4.468, 11.169, 3.447], [0.0, 2.234, 3.447], [0.0, 6.702, 3.447], [-4.468, 4.468, 4.912], [-4.468, 8.936, 4.912], [0.0, 0.0, 4.912], [0.0, 4.468, 4.912], [0.0, 8.936, 4.912], [-6.702, 4.468, 6.376], [2.234, 4.468, 6.376], [2.234, 8.936, 6.376], [-2.234, 4.468, 6.376], [-2.234, 8.936, 6.376], [-2.268, 11.184, 8.1], [-6.76, 6.686, 8.098], [2.239, 6.699, 8.081], [-2.264, 2.241, 8.113], [-2.232, 6.697, 8.089], [-4.492, 6.677, 9.77], [0.011, 6.671, 9.78], [-4.515, 2.269, 9.83], [-0.036, 2.216, 9.852], [-4.499, 11.176, 9.843], [-4.453, 8.905, 11.22], [0.004, 8.92, 11.194], [-4.416, 4.501, 11.304], [0.088, 4.478, 11.306], [4.242, 8.917, 11.322], [-2.253, 8.569, 12.637], [-6.784, 4.648, 12.68], [-2.11, 4.384, 12.803], [-6.591, 8.937, 12.846], [1.993, 9.06, 12.858], [-1.815, 6.316, 14.741], [-7.437, 6.505, 14.728], [-1.311, 2.688, 14.864], [-4.02, 7.964, 14.888], [1.433, 7.346, 14.842], [0.453, 4.815, 14.869], [-2.493, 9.964, 14.824], [-6.151, 3.401, 14.898], [-5.269, 10.534, 14.94], [-4.93, 5.644, 14.988], [0.689, 10.696, 14.93], [-0.27, 0.784, 16.51], [-3.492, 11.858, 16.714], [-1.847, 8.297, 16.749], [-4.22, 3.897, 16.749], [-0.097, 6.471, 16.755], [-5.796, 7.444, 16.79], [-1.665, 4.488, 16.803], [0.515, 3.15, 16.758], [-1.149, 10.742, 16.764], [-3.423, 6.323, 16.836], [2.122, 5.221, 16.872], [0.688, 8.892, 16.8], [-4.178, 9.441, 16.906], [-6.604, 5.058, 16.862], [2.944, 7.608, 16.937], [-2.449, 2.087, 17.032], [-3.002, 4.077, 19.032], [2.423, 9.338, 18.95], [-7.422, 6.493, 18.9], [-1.661, 12.337, 18.888], [-0.572, 8.454, 19.053], [0.266, 4.819, 18.819], [-4.96, 10.85, 18.973], [-3.724, 7.812, 18.928], [-1.758, 6.276, 18.881], [-0.886, 2.634, 18.983], [-6.118, 8.642, 19.096], [-5.044, 5.664, 18.888], [0.321, 10.792, 18.927], [1.503, 7.001, 18.945], [-4.066, 13.185, 18.939], [-2.592, 10.043, 18.903], [-3.445, 5.967, 20.906], [-2.611, 2.268, 20.931], [0.889, 3.489, 20.944], [-6.871, 4.945, 20.9], [-1.068, 10.349, 20.981], [-0.078, 6.576, 20.925], [3.275, 7.878, 20.95], [-4.316, 9.258, 20.967], [-1.426, 4.498, 21.13], [-0.301, 1.264, 21.187], [-5.652, 7.118, 21.145], [-4.658, 3.783, 21.122], [0.974, 8.845, 21.167], [2.226, 5.621, 21.174], [-3.29, 11.545, 21.128], [-2.106, 8.059, 21.165], [-5.267, 5.43, 23.082], [0.408, 10.791, 23.101], [-0.936, 2.96, 23.098], [-4.027, 13.078, 23.141], [-2.629, 9.711, 23.094], [-1.768, 6.294, 23.038], [1.704, 7.239, 23.121], [-6.203, 8.586, 23.113], [-3.92, 7.554, 23.119], [-3.11, 4.182, 23.102], [0.417, 5.073, 23.109], [-7.551, 6.47, 23.082], [-1.751, 12.058, 23.062], [-0.482, 8.438, 23.168], [2.588, 9.569, 23.07], [-4.917, 10.739, 23.091], [-5.894, 7.008, 25.036], [-4.78, 3.73, 25.035], [-1.485, 4.695, 25.02], [-0.356, 1.402, 25.022], [-3.224, 11.287, 25.034], [-2.069, 7.923, 25.066], [1.192, 8.927, 25.084], [2.366, 5.656, 25.07], [-3.639, 5.956, 25.251], [-2.635, 2.453, 25.247], [0.792, 3.657, 25.27], [-7.044, 4.788, 25.258], [-0.968, 10.207, 25.259], [0.09, 6.665, 25.258], [3.466, 7.904, 25.252], [-4.32, 9.007, 25.257], [-5.533, 5.533, 27.282], [0.436, 10.768, 27.324], [-1.111, 3.233, 27.254], [-4.031, 13.003, 27.296], [-2.477, 9.531, 27.253], [-1.763, 6.258, 27.135], [1.954, 7.234, 27.306], [-6.21, 8.513, 27.124], [-3.936, 7.454, 27.323], [-3.384, 4.277, 27.303], [0.487, 5.202, 27.341], [-7.846, 6.502, 27.252], [-1.742, 12.012, 27.13], [-0.288, 8.332, 27.297], [2.693, 9.706, 27.108], [-4.736, 10.608, 27.236]]}}], "notes_on_the_results": {"notes": ["the search could add or remove atoms at the chemical potentials given, as if from a reservoir, and the interface energy includes what that gained; had the two crystals been their only source, with pure elements left over or the alloy's proportions shifted, the same cells would give 0.88 J/m², or less if those elements reacted in turn", "along (001) this ordered alloy is a stack of pure planes, and the search tried only three of each face's four endings, so which parent compound's layer meets the contact, and a surplus of up to a plane, may come from that limit or from only a slight preference"]}, "run_times": ["structure search with the learned potential PET-MAD, 2 runs (158 to 220 atoms): 618 to 1,528 s each on 16 vCPUs (AMD EPYC, Intel Xeon).", "r²SCAN relaxation in our DFT code (158 atoms): 345 s on 16 vCPUs (AMD EPYC).", "r²SCAN single point in our DFT code (158 atoms): 882 s on 60 vCPUs (AMD EPYC).", "r²SCAN relaxation in our DFT code (220 atoms): 553 s on 60 vCPUs (AMD EPYC).", "r²SCAN single point in our DFT code (220 atoms): 425 s on 60 vCPUs (AMD EPYC)."]}